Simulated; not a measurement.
{"formula": "Y3In3Al2", "space_group": "Cmcm", "property": "electric field gradients and quadrupole couplings", "method": {"name": "r²SCAN", "program": "dft", "known_error": "In our tests on 74 crystals, 83 quadrupole couplings of various elements lay typically 10% from the measured ones, and within 25% four times in five, though small ones can be far off."}, "notes": ["The gradients are for atoms at rest. Vzz is the tensor's principal value of largest size. A coupling is the size of eQVzz/h, for the isotope's tabulated quadrupole moment Q (Stone, IAEA, INDC(NDS)-0833, 2021). A site's number counts its element's sites in the structure's order.", "Spin–orbit coupling is left out, which can move the gradients at and beside In. In our tests it moved some heavy elements' by next to nothing, and Bi's in Bi₂Se₃ by over half."], "values": {"sites": {"Y1": {"Vzz_1e21_V_per_m2": -2.86, "asymmetry": 0.47}, "Y2": {"Vzz_1e21_V_per_m2": -2.83, "asymmetry": 0.54}, "In1": {"Vzz_1e21_V_per_m2": -8.33, "asymmetry": 0.62, "isotope": "115In", "quadrupole_coupling_size_MHz": 156, "highest_NQR_line_MHz": 25.1}, "In2": {"Vzz_1e21_V_per_m2": 9.06, "asymmetry": 0.31, "isotope": "115In", "quadrupole_coupling_size_MHz": 169, "highest_NQR_line_MHz": 28.0}, "Al": {"Vzz_1e21_V_per_m2": 1.16, "asymmetry": 0.14, "Vzz_axis": "along c", "isotope": "27Al", "quadrupole_coupling_size_MHz": 4.11, "highest_NQR_line_MHz": 1.23}}}, "structure": {"cell": {"a": 4.527, "b": 11.228, "c": 15.416}, "sites": [["Y", "4c", 0, 0.1508, 0.25], ["Y", "8f", 0, 0.4262, 0.1132], ["In", "4c", 0, 0.8708, 0.25], ["In", "8f", 0, 0.1228, 0.038], ["Al", "8f", 0, 0.2856, 0.612]], "relaxed_in": "r²SCAN", "starting_structure": "a calculated one from the Alexandria database"}, "ground_state": {"method": "r²SCAN", "program": "dft", "energy_above_hull_meV_per_atom": 53, "magnetic_order": "none"}, "notes_on_the_results": {"notes": ["Among the atoms of Al, Vzz lies along 2 different directions.", "By Löwdin's projections, Al's p orbital along the axis of Vzz holds 0.72 electrons, and the two across it 0.80 each on average. These counts move charge from anions to cations, so they compare only between sites with like neighbours, and to about 0.03 electron. In our tests an imbalance of under 0.2 electron followed the gradient poorly.", "At Y1, Y2, In1 and In2, a coarser mesh of k-points may change the gradient by up to a quarter, or by 0.04 × 10²¹ V/m² where it is small."]}, "run_times": {"this_property": ["r²SCAN single point with electric field gradients, 2 runs (16 atoms): 10 s (288 k-points) and 17 s (480 k-points) on 16 vCPUs (AMD EPYC).", "r²SCAN single point (16 atoms, 288 k-points): 13 s on 16 vCPUs (AMD EPYC).", "Together these used 11 vCPU-minutes."]}}